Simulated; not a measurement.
{"formula": "C7H13O8N", "space_group": "P1", "property": "relaxed structure and formation energy", "method": {"name": "r²SCAN+rVV10", "program": "dft", "known_error": "On molecular and organic crystals with hydrogen in our tests, none with a Hubbard U, it put 14 formation energies 0.1 eV per atom below their measured enthalpies, and made volumes 5% too small, on average. Its competing phases and elements may have used any of our builds. Put on one zero, their energies agreed within 0.13 meV per atom in nine of ten, but about one magnetic run in fifty ended in another state."}, "notes": ["The hull is built from a list of measured and predicted phases of these elements, in the same method. Most of those were relaxed by a learned potential and then loosely by DFT, which in a few left the potential's cell as it was.", "The formation energy leaves out zero-point energy, which matters with so much hydrogen, and in our tests those of compounds rich in N–H bonds lay 0.06 to 0.19 eV per atom below their measured enthalpies.", "An organic compound can lie far above the hull and still keep, since its bonds change only over high barriers.", "A label such as C1 counts that element's sites, in the structure's order.", "The formation energy is relative to graphite, H₂ molecules, O₂ molecules and N₂ molecules.", "Our list of phases has no other structure of this formula, so none was compared.", "The gap in r²SCAN+rVV10 is typically 20 to 30% too narrow, by our tests."], "structure": {"cell": {"a": 4.902, "b": 6.358, "c": 8.197, "alpha": 77.64, "beta": 80.49, "gamma": 80.97}, "sites": [["C", "1a", 0, 0, 0], ["C", "1a", 0.0432, 0.4085, 0.5846], ["C", "1a", 0.5962, 0.5121, 0.134], ["C", "1a", 0.6592, 0.822, 0.6239], ["C", "1a", 0.7455, 0.1586, 0.0455], ["C", "1a", 0.8473, 0.3512, 0.0927], ["C", "1a", 0.929, 0.8098, 0.5068], ["H", "1a", 0.1012, 0.8272, 0.5694], ["H", "1a", 0.1045, 0.2667, 0.5266], ["H", "1a", 0.1667, 0.6074, 0.3605], ["H", "1a", 0.184, 0.2154, 0.1933], ["H", "1a", 0.209, 0.4347, 0.6478], ["H", "1a", 0.264, 0.6781, 0.0421], ["H", "1a", 0.4483, 0.9902, 0.784], ["H", "1a", 0.5853, 0.9091, 0.1912], ["H", "1a", 0.6439, 0.2192, 0.932], ["H", "1a", 0.8302, 0.5783, 0.3876], ["H", "1a", 0.8522, 0.3884, 0.6713], ["H", "1a", 0.9113, 0.9422, 0.3976], ["H", "1a", 0.9712, 0.4318, -0.0208], ["O", "1a", 0.0087, 0.8077, 0.0836], ["O", "1a", 0.1794, 0.0763, 0.8859], ["O", "1a", 0.4473, 0.5727, 0.0116], ["O", "1a", 0.4848, 0.7019, 0.6327], ["O", "1a", 0.5399, 0.5753, 0.2696], ["O", "1a", 0.5521, 0.066, 0.1803], ["O", "1a", 0.6365, 0.9775, 0.7096], ["O", "1a", 1.0005, 0.2889, 0.2297], ["N", "1a", 0.9898, 0.6004, 0.4484]], "relaxed_in": "r²SCAN+rVV10", "before_relaxation": {"source": "a measured one from the Crystallography Open Database", "space_group": "P1", "cell": {"a": 5.004, "b": 6.442, "c": 8.318, "alpha": 78.6, "beta": 80.62, "gamma": 79.8}, "sites": [["C", "1a", 0, 0, 0], ["C", "1a", 0.0513, 0.4108, 0.5796], ["C", "1a", 0.595, 0.5111, 0.1383], ["C", "1a", 0.6543, 0.8199, 0.6223], ["C", "1a", 0.7483, 0.1598, 0.0456], ["C", "1a", 0.844, 0.3492, 0.0949], ["C", "1a", 0.9238, 0.8076, 0.5131], ["H", "1a", 0.0659, 0.8221, 0.5749], ["H", "1a", 0.1224, 0.2878, 0.5282], ["H", "1a", 0.1436, 0.6089, 0.3734], ["H", "1a", 0.1504, 0.2328, 0.1989], ["H", "1a", 0.1833, 0.4346, 0.6433], ["H", "1a", 0.3213, 0.6631, 0.0431], ["H", "1a", 0.4742, 0.9752, 0.7668], ["H", "1a", 0.5796, 0.9418, 0.1834], ["H", "1a", 0.6548, 0.2134, 0.9474], ["H", "1a", 0.8557, 0.5848, 0.4001], ["H", "1a", 0.8847, 0.3864, 0.6512], ["H", "1a", 0.9156, 0.9254, 0.4203], ["H", "1a", 0.9608, 0.4177, 0.0003], ["O", "1a", 0.0159, 0.814, 0.0857], ["O", "1a", 0.1695, 0.0684, 0.8865], ["O", "1a", 0.4463, 0.5685, 0.0199], ["O", "1a", 0.4934, 0.6998, 0.6281], ["O", "1a", 0.5448, 0.5762, 0.2699], ["O", "1a", 0.5579, 0.0723, 0.1763], ["O", "1a", 0.6214, 0.9737, 0.7066], ["O", "1a", 0.9937, 0.2851, 0.2306], ["N", "1a", 0.9949, 0.6018, 0.4502]]}}, "values": {"formation_energy_eV_per_atom": -0.697, "energy_above_hull_meV_per_atom": 149, "cohesive_energy_eV_per_atom": 4.56, "band_gap_eV": 5.11, "gap_is_direct": true, "least_direct_gap_eV": 5.11, "density_g_per_cm3": 1.63, "volume_Å3_per_atom": 8.42, "magnetic_order": "none", "dimensions_of_bonding": 1, "is_polar": true, "nearest_neighbours_Å": {"H–O": 0.97, "H–N": 1.03, "C–H": 1.08, "C–O": 1.22}, "neighbours": {"C1, C3 and C4": "2 O at 1.22 to 1.31 Å (124 to 127° apart) and 1 C at 1.50 to 1.52 Å", "C2": "3 H (2 at 1.08 and 1 at 1.09 Å) and 1 N at 1.49 Å", "C5 and C6": "1 H at 1.10 Å, 1 O at 1.41 to 1.42 Å and 2 C at 1.51 to 1.54 Å", "C7": "2 H at 1.09 Å (109° apart), 1 N at 1.48 Å and 1 C at 1.50 Å (N–C–C 111°)", "H1, H2, H5, H9, H11, H12 and H13": "1 C at 1.08 to 1.10 Å", "H3 and H10": "1 N at 1.03 to 1.04 Å, facing 1 O at 1.85 to 1.86 Å (N–H···O 160 to 173°)", "H4": "1 O at 0.98 Å, facing 1 O at 1.90 Å (O–H···O 166°)", "H6": "2 O at 1.06 and 1.42 Å (176° apart)", "H7": "1 O at 1.02 Å, facing 1 O at 1.53 Å (O–H···O 164°)", "H8": "1 O at 0.97 Å, facing 1 O at 2.12 Å (O–H···O 162°)", "O1": "1 C at 1.27 Å and 1 H at 1.42 Å", "O2, O4 and O5": "1 C at 1.22 to 1.25 Å", "O3, O6, O7 and O8": "1 H at 0.97 to 1.06 Å and 1 C at 1.29 to 1.42 Å", "N": "2 H at 1.03 and 1.04 Å (107° apart) and 2 C at 1.48 and 1.49 Å (C–N–C 114°)"}, "lowest_mixture_of_other_formulas": [{"formula": "H2O", "space_group": "R-3", "share_of_atoms": 0.414, "formation_energy_eV_per_atom": -1.067, "structure_is_from": "the Materials Project"}, {"formula": "NH4HCO3", "space_group": "Pccn", "share_of_atoms": 0.345, "formation_energy_eV_per_atom": -0.965, "structure_is_from": "the Materials Project"}, {"formula": "C", "share_of_atoms": 0.19}, {"formula": "CO2", "space_group": "Pa-3", "share_of_atoms": 0.052, "formation_energy_eV_per_atom": -1.384, "structure_is_from": "the Materials Project"}], "energy_above_that_mixture_meV_per_atom": 149}, "measured": ["Measured at an unlisted temperature: a = 5.004 Å, b = 6.442 Å, c = 8.318 Å, α = 78.60°, β = 80.62° and γ = 79.80° (Krishnakumar et al., Acta Crystallographica C, 2001; COD 2011779). The relaxed volume is 4.8% smaller. In the measured cell, the relaxed fractional coordinates put every atom but H within 0.10 Å of its measured place, and every H within 0.29 Å. A measured place of H is often rough, above all where it was found with X-rays, which hardly see H and put it too near the atom that it is bonded to.", "Measured: volume 8.84 Å³/atom (293 K, diffraction)."], "notes_on_the_results": {"notes": ["DFT reaches this structure both by itself and after a learned potential has taken the relaxation's first steps. No distortion of lower symmetry was looked for, except any that an order of spins or orbitals brings, so the crystal may be unstable against one.", "The strongest bonds, judged by their lengths, form chains and separate C₃H₈O₂N groups, and the shortest contact between those is H–O at 1.53 Å. Between atoms other than H it is O–O at 2.53 Å.", "No moments survive from a start with parallel spins.", "The band gap is direct, at the zone-boundary point k = (0.5, 0, 0). The conduction bands are as low at the zone-boundary point k = (0.5, 0, 0.5), to within 0.01 eV. Here k is in the reciprocal axes of the conventional cell."]}, "run_times": {"relaxation_and_ground_state": ["The learned potential PET-MAD, first guess at the structure, which DFT may not use (29 atoms): 32 s on 4 vCPUs (AMD EPYC).", "r²SCAN+rVV10 single point, 2 runs (29 atoms, 45 k-points, spin-polarised): 10 to 12 s each on 16 vCPUs (AMD EPYC).", "r²SCAN+rVV10 relaxation, 4 runs (29 atoms): from 13 s (24 k-points, 7 steps) to 32 s (45 k-points, 17 steps) on 16 vCPUs (AMD EPYC), summing to 82 s.", "r²SCAN+rVV10 single point with band energies, 3 runs (29 atoms, 45 k-points): from 9 s (bands at 30 k-points) to 12 s (bands at 67 k-points) on 16 vCPUs (AMD EPYC), summing to 32 s.", "Together these used 38 vCPU-minutes."]}}